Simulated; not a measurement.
{"formula": "Sr3SF3", "space_group": "R-3", "property": "lattice thermal conductivity", "of": {"temperature_K": 600}, "method": {"name": "the phonons' Boltzmann equation with three-phonon, four-phonon and isotope scattering, and wave-like tunnelling between branches, on forces from r²SCAN", "program": "The DFT code, phono3py 4.13 and FourPhonon 1.3, with our own scripts for the force constants", "known_error": "In our tests near 300 K, some in PBEsol, crystals that were too anharmonic for this method or had imaginary modes came out at 0.3 to 4 times the measured value."}, "notes": ["The crystal is taken as perfectly ordered, and any mixing of its elements on one kind of site, as in a solid solution, would usually lower the conductivity, and greatly if their masses differ widely.", "Wavevectors q are in the reciprocal axes of the conventional cell.", "The remaining notes are on the crystal's structure and ground state.", "The gap in r²SCAN is typically 20 to 30% too narrow, by our tests."], "caution": "Some of these results are doubtful; see the notes after them.", "structure": {"cell": {"a": 7.192, "c": 20.649}, "sites": [["Sr", "18f", -0.0002, 0.3307, 0.4142], ["S", "6c", 0, 0, 0.1666], ["F", "18f", -0.0006, 0.3344, 0.6268]], "relaxed_in": "r²SCAN", "starting_structure": "a calculated one from the Alexandria database"}, "values": {"conductivity_W_per_m_K": null}, "ground_state": {"method": "r²SCAN", "program": "dft", "energy_above_hull_meV_per_atom": 60, "magnetic_order": "none"}, "notes_on_the_results": {"notes": ["The conductivity isn't settled, since in displacements as large as thermal motion's at 600 K the cubic forces are 30.2% of the harmonic ones, and we trust force constants of the lattice at rest only up to 30%. Its phonons' widths are on average 6.2% of their frequencies. The fitted force constants give no imaginary phonon.", "The solution itself came to 1.94 W/(m K), as a mean over directions. That and the figures below may be far off, and count as no values. In our tests, crystals that were too anharmonic mostly came out at 0.4 to 0.9 times their measured conductivities, but CuI at 4 times. The force constants were fitted to the forces in 100 randomly displaced supercells, with Born charges found by perturbation theory with r²SCAN.", "By direction, the solution came to 1.90 W/(m K) in the plane of a and b, and 2.01 along c.", "The heat capacity is 1.85 MJ/(m³ K). In displacements as large as classical thermal motion's, the cubic forces are 30% of the harmonic ones. The strongest bonds set that figure, which says little of a loosely held atom. Over all the modes, most of which carry little heat, the phonons' widths are on average 6.2% of their frequencies, and would be 3.9% without four-phonon scattering. Four-phonon collisions make 10% of the scattering of those that carry the heat.", "Half of the heat is carried by phonons below 49 cm⁻¹, and nine tenths below 104, in a spectrum that reaches 338. Half is carried by free paths of over 19 nm, in modes that hold 0.78% of the heat capacity. Half is carried by phonons that are faster than 2.6 km/s, and half by those that live longer than 6.5 ps. These medians follow whichever modes still carry the heat, so more scattering can raise them.", "By frequency, in steps of 20 cm⁻¹ from zero, the shares of the heat are 10, 31, 22, 19, 7, 4 and 3%, with 5% above 140. By branch, counted from the lowest at each wavevector, the first 6 carry 38, 19, 26, 2, 2 and 1%, and the other 36 together 12%.", "These are the 8 modes with the largest shares of the heat on this mesh of 729 wavevectors, each with its number of equivalent wavevectors, its frequency, speed and lifetime, and their joint share: branch 1 at q = (1/9, 0, 0), ×6, 16 cm⁻¹, 2.7 km/s, 80 ps, 7.2%; branch 3 at q = (1/9, 0, 0), ×6, 28 cm⁻¹, 4.7 km/s, 17 ps, 4.8%; branch 3 at q = (0, 0, 1/3), ×2, 27 cm⁻¹, 5.0 km/s, 33 ps, 3.4%; branch 1 at q = (1/9, 1/9, 1/3), ×6, 31 cm⁻¹, 2.5 km/s, 40 ps, 2.2%; branch 3 at q = (1/9, 0, 1/3), ×6, 40 cm⁻¹, 4.8 km/s, 8.4 ps, 2.1%; branch 3 at q = (0, 1/9, 1/3), ×6, 40 cm⁻¹, 4.8 km/s, 8.2 ps, 2.0%; branch 1 at q = (1/9, 0, 1/3), ×6, 22 cm⁻¹, 2.7 km/s, 24 ps, 1.9%; branch 1 at q = (0, 1/9, 1/3), ×6, 22 cm⁻¹, 2.7 km/s, 23 ps, 1.8%. The modes nearest Γ also stand for the longer waves that the mesh misses, so their shares, and those of the lowest frequencies, depend on the mesh.", "It would be 10% higher without four-phonon scattering, the same with one isotope of each element, and the same by relaxation times, which treat every collision as resisting the flow. Tunnelling between modes gives 17% of it, or 0.34 W/(m K), which is left out of the shares of the heat above. Our own correction for the longest sound waves, which phono3py's mesh samples poorly, gives 11% of the conductivity. In grains of 100 nm, whose walls scatter every phonon, it is 1.54 W/(m K), or 79% as much. That includes 0.34 W/(m K) of tunnelling, which was calculated again with the walls' scattering added to the modes' widths. Of the heat in those grains, tunnelling aside, half is carried below 56 cm⁻¹ and nine tenths below 118, and the lowest three branches carry 77%. With tunnelling, the conductivity within such a grain is 1.50 W/(m K) along a, 1.50 along b and 1.63 along c. Tunnelling isn't calculated again for the mean values without four-phonon scattering and with one isotope of each element, but is held at 0.34 W/(m K).", "By the fitted force constants, the lowest optical mode at Γ is 86 cm⁻¹, with 96% of its kinetic energy on Sr; and the lowest mode of the waves that double the cell, at q = (0, 0, 3/2), is 65 cm⁻¹, moving the atoms mostly perpendicular to c, with 84% of its kinetic energy on Sr and 16% on F. A mode can be low because its atoms are heavy, so these shares needn't show which atom is held most loosely.", "At 600 K its phonons are strongly damped. Heat then also shifts their frequencies, which is left out, and can change the value by a third or more.", "A separate calculation of its harmonic spectrum, by frozen waves, found no imaginary mode at its own wavevectors."]}, "run_times": {"this_property": ["Drawing of randomly displaced supercells: 1 s on 4 vCPUs (Intel Xeon).", "r²SCAN single point, 96 runs: from 6 s (70 atoms, 4 k-points) to 37 s (56 atoms, 12 k-points) on 16 vCPUs, summing to 26 min.", "r²SCAN single point, 8 runs (42 atoms, 6 k-points): 15 to 32 s each on 4 vCPUs, summing to 2.7 min.", "r²SCAN DFPT permittivity and Born charges with their ground state (14 atoms, 98 k-points, further k-points of its own for the field's response): 30 s on 16 vCPUs (AMD EPYC).", "phono3py and FourPhonon, phonon Boltzmann transport with three-phonon scattering and randomly sampled four-phonon processes, after a fit of force constants to given forces (14 atoms, 729 three-phonon q-points): 6.9 min on 16 vCPUs (Intel Xeon).", "Together these used 9.1 vCPU-hours."]}}